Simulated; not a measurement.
{"formula": "MoFeNi2", "space_group": "I-4m2", "property": "magnetic ground state among collinear orders", "method": {"name": "r²SCAN", "program": "dft", "known_error": "On metals of V to Ni other than oxides and halides in our tests, it told rightly whether a magnet has a net moment or is an antiferromagnet in 82 of 96, made strong magnets' net moments 14% too large on average, and gave moments to 13 of 22 that have no magnetic order. Its competing phases and elements may have used any of our builds. Put on one zero, their energies agreed within 0.13 meV per atom in nine of ten, but about one magnetic run in fifty ended in another state."}, "notes": ["The moments are spins alone, and a site's is that within a sphere whose radius is about 0.4 of its atom's shortest bond.", "A label such as Ni1 counts that element's sites, in the structure's order.", "Moments that are too large can reverse the polarisation's sign, as they do in iron.", "r²SCAN puts the magnetic metals Cr, Fe and Co too low in energy beside many of their compounds, so one that has been made can seem unstable, most of all where that element is among its competing phases.", "In our tests r²SCAN made most magnetic metals' net moments too large, a few by over half. A weak moment can be several times too large, and even a large one may not be real."], "caution": "Some of these results are doubtful; see the notes after them.", "values": {"magnetic_order": "ferrimagnetic", "kind_of_order_is_decided_in_this_method": true, "net_moment_μB_per_formula_unit": 1.04, "magnetisation_T": 0.25, "site_moments_μB": {"Mo": -0.75, "Fe": 2.29, "Ni1": -0.03, "Ni2": -0.21}, "spin_polarisation_at_fermi_level_percent": -48, "list_of_orders": [{"order": "parallel spins on Fe with Mo opposed", "energy_meV_per_magnetic_atom": 0}, {"order": "spins opposed in none of the Fe–Fe pairs at 3.64 Å and half at 4.43 Å", "energy_meV_per_magnetic_atom": 8.9}, {"order": "spins opposed in half of the Fe–Fe pairs at 3.64 Å and half at 4.43 Å", "energy_meV_per_magnetic_atom": 51}, {"order": "spins opposed in none of the Fe–Fe pairs at 3.64 Å and all at 4.43 Å", "energy_meV_per_magnetic_atom": 52}, {"order": "spins opposed in all of the Fe–Fe pairs at 3.64 Å and half at 4.43 Å", "energy_meV_per_magnetic_atom": 96}]}, "structure": {"cell": {"a": 3.638, "c": 7.2}, "sites": [["Mo", "2a", 0, 0, 0], ["Fe", "2c", 0, 0.5, 0.25], ["Ni", "2b", 0, 0, 0.5], ["Ni", "2d", 0, 0.5, 0.75]], "relaxed_in": "r²SCAN", "starting_structure": "a calculated one from the Alexandria database"}, "ground_state": {"method": "r²SCAN", "program": "dft", "energy_above_hull_meV_per_atom": 186}, "notes_on_the_results": {"notes": ["By their coarse meshes of k-points, the list's energies can be several meV off.", "The polarisation is averaged over about 0.1 eV, and is negative since it favours the minority spin.", "This is the lowest state found from 14 collinear starts. The list's distances and energies, per Fe, are from rougher runs with fewer k-points, on the structure relaxed from parallel spins. With the two compared states relaxed and with the full k-points, the best other state whose large spins aren't parallel lies 8.4 meV per Fe higher. The best other state turns over less often than the simplest orders do, as with two layers up and two down, or unevenly, as with one spin in four. Against parallel spins, the lowest of the simplest lies at +45 meV per Fe with the full k-points. The list leaves out further states, from +66 up."]}}